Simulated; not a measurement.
{"material": "amorphous SiO₂/largely crystalline HfO₂ with an oxide layer of 75% Mo and 25% Gd", "family": "dipole layers between amorphous silica and largely crystalline hafnia", "design": {"dopant": "Mo", "codopant": "Gd", "share": 25}, "added_cations_1e14_per_cm2": {"Gd": 1.81, "Mo": 5.44}, "method": "Learned potentials made this structure. NEP89 quenched the two films, and PET-MAD relaxed them, and then, with every mass set to 25 u, melted the middle of the stack at 5000 K, held it at 3200 K for 4.5 ps, cooled it to 1400 K in 9 ps and then to 100 K, and relaxed it. r²SCAN in VASP at 420 eV (PAW, Γ point, dipole correction) then relaxed it for up to 12 steps, towards 0.12 eV/Å. Atoms tagged 0 stayed where the potentials put them, and those tagged 2 moved as one body. A threshold shift is the vacuum step of a blank, which is the same stack with a layer of HfO₂, less this stack's. The learned potential is poor for open 4f shells, so it melted Y in place of Gd, and only the DFT relaxation tells the two apart. There Gd is trivalent, with its 4f electrons held in the core, so their levels are left out of the gap. Our DFT code has no PAW file of Eu, Gd or Yb with 4f in the core, so VASP calculated these cells. The undoped ones are our DFT code's.", "check_against_measurements": "This method missed its check: for six elements, differences between mean shifts were 0.32 V off, where 0.25 was allowed and predicting no change gives 0.44. That supports a large change's direction, and not its size. The other quantities are unchecked. Measured with Gd alone, in other stacks: about −0.35 V from a cap of unknown dose, though +0.11 V without the gate's silicon overlayer (Caraveo-Frescas et al., Applied Physics Letters, 2012). No measured shift was compared for Mo.", "limits": "There is no silicon channel, gate metal or fixed charge, and the layer was put at the interface by hand. The potentials have no explicit long-range electrostatics. PET-MAD's energies favour large dipoles more than r²SCAN's do, so it probably exaggerates differences between layers. The slab's free faces can set its gap. The melt's height is fixed by an assumed volume for each oxide, which the added thickness mostly repeats.", "note": "This is one small glass. Its step scatters from glass to glass by 0.6 to 1.2 V, depending on the layer, so only the mean of many is a prediction. A state's shares are of its weight inside VASP's PAW spheres, and another division would give other shares.", "zero_of_the_shifts": "The blank only adds HfO₂ to HfO₂, which should shift nothing, yet its vacuum step lies 0.26 ± 0.05 V from that of the stack with no layer, for an unknown cause. So the zero of these shifts is unsure by about that much, and those from the blank were mostly more negative than the measured ones.", "threshold_shift_of_all_cells_V": {"mean": -0.372, "standard_error": 0.076, "cells": 127, "mean_from_the_stack_with_no_layer": -0.111}, "r2SCAN": {"vacuum_step_hafnia_less_silica_eV": -2.109, "slab_gap_eV": 2.406, "highest_filled_state_shares": {"O": 0.95, "Si": 0.01, "Hf": 0.0, "Mo": 0.01, "Gd": 0.02}, "lowest_empty_state_shares": {"O": 0.27, "Si": 0.0, "Hf": 0.0, "Mo": 0.72, "Gd": 0.0}, "threshold_shift_V": 0.449, "largest_force_left_eV_per_angstrom": 0.346, "dopants": {"Gd": {"effective_coordination_number": 4.79, "oxygen_bond_angstrom": 2.254, "share_of_its_oxygens_on_Si": 0.3, "share_of_its_oxygens_on_Hf": 0.3}, "Mo": {"effective_coordination_number": 4.14, "oxygen_bond_angstrom": 1.801, "share_of_its_oxygens_on_Si": 0.2, "share_of_its_oxygens_on_Hf": 0.48}}, "Si_O_Si_bridges": 44, "oxygens_on_one_Si": 8, "O_O_bonds": 0}, "structure_from_the_learned_potentials": {"cell_angstrom": [10.5, 10.5, 30.0], "elements": "O O O O O O Si O O O O Si O Si O O O O O O Si Si O O O Si O O Si Si O O Si O O O Si Si O O O Si O Si O Si O O O O O Si Si Si O O Si Si O Si O Si O Si O O O Si O O O Si O Hf Hf O O Hf O Hf Hf O O Hf O O Hf O O O O O Hf Hf Hf O O O O O O Hf O Hf O O O Hf O Hf O Hf Hf Hf O O Hf O O O O O O Hf O O O O O O O O Hf O O O Hf Hf O O Hf Hf O O O O O O Mo Mo O Gd Mo Mo Gd Mo O Mo O O O O O O O O O O O O O O O", "tags": "01110010100100101010101110010100001011001011010001100111001001001101110112221122112222222111111122212222122211122111112121111222112112212122211111111111111111111111111111111", "positions_angstrom": [[5.513, 0.102, 5.333], [9.831, 0.744, 9.741], [10.411, 5.924, 11.806], [6.104, 7.163, 10.171], [1.048, 9.253, 6.097], [4.401, 6.578, 8.222], [4.31, 3.463, 9.452], [0.268, 1.223, 5.292], [4.785, 0.723, 12.345], [9.171, 1.807, 7.278], [7.974, 6.078, 5.164], [2.967, 3.482, 14.402], [6.774, 4.021, 6.142], [9.333, 6.546, 7.906], [2.324, 10.243, 14.188], [2.059, 8.61, 8.411], [9.673, 9.334, 11.519], [5.366, 3.629, 8.224], [9.225, 6.444, 9.523], [2.837, 3.448, 8.784], [5.019, 7.753, 9.165], [8.251, 4.642, 5.943], [4.428, 4.547, 10.663], [7.911, 6.621, 11.906], [2.588, 5.779, 12.095], [6.03, 10.327, 8.348], [4.247, 4.987, 6.18], [6.232, 0.189, 9.929], [10.263, 1.562, 8.431], [2.325, 8.791, 9.963], [8.074, 7.434, 7.351], [4.642, 2.486, 5.925], [9.298, 1.867, 5.658], [9.106, 3.44, 5.221], [0.399, 1.0, 12.188], [2.879, 0.58, 5.832], [5.586, 1.297, 10.951], [1.352, 6.165, 11.132], [4.71, 0.629, 7.807], [7.489, 8.835, 5.237], [10.114, 9.199, 14.502], [4.408, 0.924, 6.217], [1.532, 7.712, 10.825], [0.812, 2.528, 12.416], [7.22, 0.104, 7.294], [4.101, 5.192, 12.128], [5.75, 8.758, 8.11], [9.016, 5.047, 7.332], [2.831, 7.26, 6.276], [1.5, 3.159, 11.1], [1.666, 10.17, 10.465], [1.318, 0.357, 6.213], [1.547, 7.996, 7.003], [1.462, 3.738, 9.583], [1.584, 8.196, 16.245], [1.38, 5.345, 9.724], [7.268, 7.373, 5.918], [4.265, 6.544, 6.6], [6.459, 8.667, 12.431], [5.257, 3.793, 6.611], [1.049, 0.831, 7.75], [6.393, 7.222, 11.775], [5.643, 7.14, 5.957], [7.098, 10.354, 5.682], [4.399, 2.016, 10.166], [3.933, 8.58, 10.085], [0.276, 7.023, 7.286], [0.12, 10.466, 10.964], [5.243, 6.277, 12.453], [0.224, 3.07, 8.837], [8.124, 0.929, 5.02], [8.984, 5.792, 11.013], [2.288, 9.922, 21.356], [0.503, 1.882, 24.549], [0.504, 7.137, 24.547], [5.756, 3.035, 24.971], [2.203, 1.956, 20.974], [2.436, 3.434, 19.557], [9.258, 8.286, 24.972], [9.255, 9.722, 23.443], [2.264, 8.622, 19.72], [6.986, 2.183, 20.201], [2.249, 8.284, 24.973], [7.504, 7.138, 24.552], [7.503, 0.633, 22.963], [4.003, 0.632, 22.96], [2.254, 4.471, 23.45], [5.754, 8.286, 24.98], [9.254, 5.844, 24.921], [5.469, 4.448, 21.311], [7.369, 9.662, 15.299], [8.962, 8.794, 17.298], [5.558, 8.619, 19.318], [5.3, 5.725, 17.599], [7.632, 0.269, 20.663], [9.368, 10.076, 21.36], [7.507, 3.359, 23.156], [4.004, 5.884, 22.965], [0.507, 5.875, 22.968], [6.313, 10.174, 18.0], [0.505, 3.35, 23.158], [4.003, 7.135, 24.552], [5.751, 0.595, 24.917], [2.253, 9.72, 23.442], [3.853, 9.938, 19.307], [0.504, 8.599, 23.149], [2.257, 5.842, 24.922], [5.756, 4.475, 23.446], [0.763, 7.502, 18.97], [3.895, 0.711, 20.855], [9.581, 7.467, 20.989], [5.754, 9.723, 23.448], [9.258, 4.473, 23.449], [7.817, 6.419, 20.852], [2.215, 7.207, 21.156], [1.23, 4.99, 18.965], [0.559, 0.802, 20.928], [5.714, 10.174, 21.185], [2.252, 3.032, 24.978], [8.728, 0.232, 18.918], [4.004, 3.358, 23.161], [2.268, 4.657, 21.286], [4.333, 2.369, 19.813], [3.988, 6.082, 20.858], [2.178, 4.27, 15.501], [9.253, 0.592, 24.916], [4.005, 8.606, 23.163], [0.503, 0.625, 22.964], [8.178, 1.277, 13.074], [9.262, 4.966, 21.278], [7.503, 5.885, 22.968], [6.128, 7.46, 17.889], [0.538, 5.98, 20.688], [9.254, 3.034, 24.976], [5.752, 5.844, 24.92], [3.825, 7.399, 19.203], [7.504, 1.889, 24.545], [9.555, 8.699, 19.279], [7.503, 8.606, 23.161], [2.253, 0.59, 24.914], [4.003, 1.885, 24.546], [10.019, 1.792, 18.118], [0.697, 10.038, 19.333], [8.843, 6.513, 18.828], [1.421, 2.354, 18.25], [8.5, 4.238, 11.024], [6.998, 5.055, 19.414], [0.586, 0.366, 16.574], [8.695, 5.321, 17.455], [1.0, 9.623, 15.428], [4.114, 4.817, 19.185], [8.252, 9.57, 13.104], [7.774, 10.13, 16.922], [8.131, 2.987, 12.501], [1.743, 5.894, 16.909], [5.928, 3.516, 19.659], [4.895, 10.141, 14.893], [3.936, 0.628, 13.982], [5.765, 7.119, 20.874], [7.361, 3.869, 13.692], [7.56, 8.719, 20.017], [3.954, 2.163, 14.955], [9.144, 3.625, 17.825], [9.99, 3.28, 12.938], [3.826, 6.128, 16.539], [1.998, 2.493, 13.526], [5.793, 3.498, 17.905], [9.958, 5.85, 16.391], [4.033, 4.17, 13.394], [8.536, 1.218, 16.631], [7.165, 5.366, 16.578], [9.946, 2.137, 20.099], [6.669, 2.386, 11.367]]}, "structure_after_r2SCAN": {"cell_angstrom": [10.5, 10.5, 30.0], "elements": "O O O O O O Si O O O O Si O Si O O O O O O Si Si O O O Si O O Si Si O O Si O O O Si Si O O O Si O Si O Si O O O O O Si Si Si O O Si Si O Si O Si O Si O O O Si O O O Si O Hf Hf O O Hf O Hf Hf O O Hf O O Hf O O O O O Hf Hf Hf O O O O O O Hf O Hf O O O Hf O Hf O Hf Hf Hf O O Hf O O O O O O Hf O O O O O O O O Hf O O O Hf Hf O O Hf Hf O O O O O O Mo Mo O Gd Mo Mo Gd Mo O Mo O O O O O O O O O O O O O O O", "tags": "01110010100100101010101110010100001011001011010001100111001001001101110112221122112222222111111122212222122211122111112121111222112112212122211111111111111111111111111111111", "positions_angstrom": [[5.513, 0.102, 5.333], [9.874, 0.76, 9.769], [10.493, 6.068, 11.89], [6.133, 7.18, 10.201], [1.048, 9.253, 6.097], [4.401, 6.578, 8.222], [4.318, 3.475, 9.436], [0.268, 1.223, 5.292], [5.374, 0.65, 12.233], [9.171, 1.807, 7.278], [7.974, 6.078, 5.164], [3.409, 3.115, 14.253], [6.774, 4.021, 6.142], [9.333, 6.546, 7.906], [3.191, 9.779, 13.884], [2.059, 8.61, 8.411], [9.798, 9.235, 11.403], [5.366, 3.629, 8.224], [9.275, 6.46, 9.533], [2.837, 3.448, 8.784], [5.057, 7.741, 9.159], [8.251, 4.642, 5.943], [4.446, 4.644, 10.553], [7.992, 6.71, 11.917], [2.668, 5.668, 12.212], [6.03, 10.327, 8.348], [4.247, 4.987, 6.18], [6.397, 0.241, 9.857], [10.263, 1.562, 8.431], [2.404, 8.792, 9.948], [8.074, 7.434, 7.351], [4.642, 2.486, 5.925], [9.298, 1.867, 5.658], [9.106, 3.44, 5.221], [0.489, 0.89, 12.223], [2.879, 0.58, 5.832], [5.854, 1.407, 10.834], [1.461, 6.156, 11.235], [4.71, 0.629, 7.807], [7.489, 8.835, 5.237], [10.937, 9.077, 14.191], [4.408, 0.924, 6.217], [1.762, 7.672, 10.881], [0.963, 2.403, 12.471], [7.22, 0.104, 7.294], [4.199, 5.111, 12.082], [5.75, 8.758, 8.11], [9.016, 5.047, 7.332], [2.831, 7.26, 6.276], [1.594, 3.028, 11.12], [1.739, 10.17, 10.425], [1.318, 0.357, 6.213], [1.547, 7.996, 7.003], [1.479, 3.686, 9.636], [2.612, 7.805, 15.799], [1.397, 5.284, 9.862], [7.268, 7.373, 5.918], [4.265, 6.544, 6.6], [6.476, 8.635, 12.539], [5.257, 3.793, 6.611], [1.049, 0.831, 7.75], [6.43, 7.213, 11.804], [5.643, 7.14, 5.957], [7.098, 10.354, 5.682], [4.537, 2.075, 10.227], [4.011, 8.632, 10.049], [0.276, 7.023, 7.286], [0.207, 10.442, 10.931], [5.319, 6.21, 12.464], [0.229, 3.064, 8.869], [8.124, 0.929, 5.02], [9.098, 5.87, 11.053], [4.051, 9.552, 21.019], [2.272, 1.522, 24.186], [2.273, 6.777, 24.184], [7.525, 2.675, 24.607], [3.94, 1.559, 20.607], [4.161, 3.048, 19.226], [11.026, 7.927, 24.609], [11.023, 9.362, 23.08], [4.016, 8.228, 19.414], [8.755, 1.867, 19.799], [4.018, 7.925, 24.61], [9.272, 6.778, 24.189], [9.272, 0.273, 22.599], [5.772, 0.273, 22.597], [4.023, 4.111, 23.087], [7.523, 7.926, 24.616], [11.023, 5.484, 24.558], [7.231, 4.098, 20.952], [8.439, 9.398, 15.381], [10.685, 8.601, 16.855], [7.296, 8.24, 19.066], [6.812, 5.524, 17.288], [9.348, -0.072, 20.25], [11.084, 9.734, 20.999], [9.276, 2.999, 22.793], [5.773, 5.524, 22.602], [2.276, 5.516, 22.604], [8.114, 10.037, 18.206], [2.274, 2.99, 22.795], [5.772, 6.775, 24.188], [7.52, 0.235, 24.554], [4.021, 9.36, 23.079], [5.59, 9.511, 19.011], [2.272, 8.24, 22.786], [4.025, 5.483, 24.559], [7.524, 4.116, 23.083], [2.525, 7.103, 18.6], [5.644, 0.34, 20.513], [11.374, 7.111, 20.615], [7.522, 9.363, 23.085], [11.026, 4.113, 23.086], [9.579, 6.095, 20.49], [3.98, 6.823, 20.826], [2.897, 4.574, 18.729], [2.282, 0.41, 20.557], [7.465, 9.814, 20.88], [4.021, 2.672, 24.615], [10.56, -0.143, 18.569], [5.773, 2.998, 22.798], [4.058, 4.268, 20.959], [6.085, 1.998, 19.497], [5.735, 5.681, 20.532], [3.056, 3.884, 15.572], [11.022, 0.232, 24.553], [5.774, 8.246, 22.8], [2.272, 0.266, 22.601], [8.28, 1.167, 12.884], [11.012, 4.629, 20.918], [9.272, 5.525, 22.605], [7.738, 7.285, 17.463], [2.282, 5.608, 20.393], [11.023, 2.674, 24.612], [7.521, 5.484, 24.557], [5.584, 6.96, 18.862], [9.273, 1.529, 24.182], [11.301, 8.316, 18.895], [9.272, 8.247, 22.798], [4.021, 0.23, 24.551], [5.772, 1.525, 24.183], [11.664, 1.56, 17.786], [2.467, 9.575, 19.043], [10.498, 6.279, 18.462], [3.088, 1.934, 17.998], [8.705, 4.302, 11.114], [8.718, 4.766, 19.028], [1.904, 0.16, 16.257], [10.171, 5.031, 17.134], [1.849, 9.253, 15.174], [5.804, 4.436, 18.861], [8.469, 9.431, 13.049], [9.317, 9.889, 16.809], [8.312, 2.941, 12.47], [3.175, 5.709, 16.702], [7.652, 3.183, 19.276], [5.888, 10.005, 14.895], [4.762, 0.203, 13.87], [7.513, 6.746, 20.546], [7.48, 3.713, 13.701], [9.331, 8.306, 19.688], [4.398, 1.779, 14.646], [10.772, 3.362, 17.496], [10.143, 3.175, 13.0], [5.31, 5.741, 16.225], [2.125, 2.383, 13.588], [7.455, 3.212, 17.545], [11.344, 5.61, 16.018], [4.285, 3.872, 13.124], [9.923, 0.98, 16.402], [8.634, 5.087, 16.257], [11.635, 1.753, 19.782], [6.918, 2.523, 11.179]]}, "run_times": ["melt and quench of 2 cells with the learned potential PET-MAD, 64 runs (173 atoms): 2,677 to 6,083 s each on 4 vCPUs (AMD EPYC, Intel Xeon).", "r²SCAN relaxation in VASP, 128 runs (173 atoms): 1,698 to 10,120 s each on 16 vCPUs (AMD EPYC, Intel Xeon).", "HSE06 single point in VASP, 4 runs (173 atoms): 1,449 to 2,208 s each on 16 vCPUs (AMD EPYC, Intel Xeon)."]}